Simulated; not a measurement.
{"formula": "Fe(NH3)2C2O4", "space_group": "C2/c", "property": "band gap and magnetic moments under pressure", "method": {"name": "r²SCAN+U+rVV10 (U = 2.5 eV on Fe), from cells of slightly less and more volume with the shape and atoms relaxed, at 0 K", "program": "dft", "known_error": "In our tests of r²SCAN on nine mostly stiff crystals without moments, the gap's dE/d ln V was on average 1.0 eV from the measured one and its dE/dP 7 meV per GPa, though a soft crystal's error per GPa can be many times that, and those tests say nothing of a magnet's slopes."}, "notes": ["Its molecules, chains or layers are only weakly bound to one another, so the modulus, and any slope per GPa, is rough.", "The remaining notes are on the crystal's structure and ground state.", "In our tests on oxides, the gap in r²SCAN with a U missed measured ones by 0.5 eV on average, and was about as often too wide as too narrow.", "r²SCAN+U+rVV10 can choose the wrong magnetic order, or give one to a crystal that really has none."], "structure": {"cell": {"a": 13.175, "b": 6.731, "c": 8.809, "beta": 128.27}, "sites": [["Fe", "4e", 0, 0.2615, 0.25], ["C", "8f", 0.0587, 0.056, 0.5881], ["O", "8f", 0.095, 0.2095, 0.5518], ["O", "8f", 0.1094, -0.0134, 0.7527], ["N", "8f", 0.1504, 0.4624, 0.3243], ["H", "8f", 0.129, 0.4208, 0.7349], ["H", "8f", 0.2021, 0.4828, 0.9614], ["H", "8f", 0.2157, 0.3776, 0.327]], "relaxed_in": "r²SCAN+U+rVV10 (U = 2.5 eV on Fe)", "starting_structure": "a measured one from the Crystallography Open Database"}, "values": {"gap_slope_with_pressure_meV_per_GPa": -110, "gap_slope_with_log_volume_eV": 2.47, "least_direct_gap_slope_with_log_volume_eV": 2.56, "log_moment_slope_with_log_volume": -0.04, "hydrostatic_bulk_modulus_GPa": 22.4}, "ground_state": {"method": "r²SCAN+U+rVV10", "program": "dft", "energy_above_hull_meV_per_atom": 54, "band_gap_eV": 2.0, "magnetic_order": "antiferromagnetic"}, "notes_on_the_results": {"notes": ["With 2% less and more volume (steps of 0.02 in ln V), and the shape and atoms relaxed, in the same magnetic order, the pressure changes by +0.47 and −0.43 GPa, which is a bulk modulus of 22.4 GPa. Each 1% of volume changes a by 0.45%, b by 0.64% and c by 0.16%, and the angles too.", "The r²SCAN+U+rVV10 gap changes by −49 meV when squeezed and by +49 meV when stretched, so dE/d ln V is 2.47 eV and dE/dP is −110.4 meV per GPa.", "The least direct gap changes by −51 meV when squeezed and by +51 meV when stretched, so its dE/d ln V is 2.56 eV and its dE/dP is −114.1 meV per GPa.", "The integral of the spin density's size, which is 0.27 μB per atom, changes by +0.08% when squeezed and by −0.07% when stretched, so d ln m/d ln V is −0.04."]}, "run_times": {"this_property": ["r²SCAN+U+rVV10 relaxation in a fixed cell, 9 runs (30 atoms, 135 k-points, spin-polarised): from 48 s (1 step) to 2.4 min (7 steps) on 16 vCPUs (AMD EPYC), summing to 14 min.", "r²SCAN+U+rVV10 single point with band energies, 3 runs (30 atoms, 135 k-points, bands at 53 k-points, spin-polarised): 43 to 53 s each on 16 vCPUs (AMD EPYC), summing to 2.3 min.", "Together these used 4.4 vCPU-hours."]}}